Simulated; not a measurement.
{"formula": "YNiBC", "space_group": "P4/nmm", "property": "surface energy and work function", "of": {"face": "(0 0 1)", "termination": "YC, with B at 1.46 Å beneath it as cut"}, "method": {"name": "r²SCAN on a slab", "program": "dft", "known_error": "In our r²SCAN tests, work functions were 0.2 eV too low on average and up to 0.7 (37 faces of 16 crystals), and five elements' mean surface energies within 21% of measurement; compounds' are untested."}, "notes": ["The surface stress is rough: in our test on one face of a metal, it went from 0.8 to 1.9 N/m with the mesh and the thickness.", "The cut breaks 31.3 Y–Y (3.55 Å) and 15.7 Y–C (2.44 Å) bonds per nm², for the two new faces together.", "The slab is bare and stoichiometric. A learned potential (PET-OMat) chose its cut and starting positions, from which r²SCAN relaxed it. A reconstruction may have been missed, and no other thickness was tried."], "values": {"surface_energy_J_per_m2": 1.44, "work_function_eV": 2.91, "tensile_surface_stress_averaged_over_directions_N_per_m": 3.4, "outer_atoms_move_out_from_slab_middle_A": {"Y": -0.03, "C": 0.02}}, "structure": {"origin_choice": 2, "cell": {"a": 3.574, "c": 7.541}, "sites": [["Y", "2c", 0.25, 0.25, 0.3343], ["Ni", "2a", 0.75, 0.25, 0], ["B", "2c", 0.25, 0.25, 0.8562], ["C", "2c", 0.25, 0.25, 0.6582]], "relaxed_in": "r²SCAN", "starting_structure": "a calculated one from the Materials Project", "slab": {"atoms": 16, "thickness_A": 15.1, "surface_cell": {"a": 3.57, "b": 3.57, "gamma": 90.0}}}, "ground_state": {"method": "r²SCAN", "program": "dft", "energy_above_hull_meV_per_atom": 0, "magnetic_order": "none"}, "run_times": {"this_property": ["The learned potential PET-OMat, first guess at the structure, which DFT may not use (8 atoms): 7 s on 4 vCPUs (AMD EPYC).", "The learned potential PET-OMat, screening and relaxations of candidate slabs, 3 runs (at most 112 atoms): from 30 s (1 face) to 5.5 min (13 faces) on 16 vCPUs (AMD EPYC), summing to 7.0 min.", "r²SCAN relaxation in a fixed cell, 3 runs (cell with vacuum): from 10 s (16 atoms, 121 k-points, 4 steps) to 27 s (32 atoms, 55 k-points, 5 steps) on 16 vCPUs (AMD EPYC), summing to 54 s.", "r²SCAN single point, 4 runs: from 18 s (8 atoms, 2,304 k-points) to 70 s (8 atoms, 2,352 k-points) on 4 vCPUs (AMD EPYC), summing to 2.8 min.", "r²SCAN single point, 2 runs (cell with vacuum): 20 s (24 atoms, 128 k-points) and 29 s (32 atoms, 112 k-points) on 16 vCPUs (AMD EPYC).", "Together these used 2.5 vCPU-hours.", "These runs were for 3 cuts of its faces together."]}}